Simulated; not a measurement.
{"formula": "Cu2GaTe2S", "space_group": "Cc", "property": "band gap", "method": {"name": "HSE06, without phonons or spin–orbit coupling, but for the values that name the coupling", "program": "dft", "known_error": "In our tests HSE06 closed several narrow gaps, of up to 0.3 eV, and an optical one of 0.75 eV. A zero can also be false where the real crystal has a lower symmetry."}, "notes": ["The calculation keeps the crystal's symmetry, so it could miss a gap that needs orbitals or charges to order, or atoms to pair."], "structure": {"cell": {"a": 7.045, "b": 12.13, "c": 7.058, "beta": 111.43}, "sites": [["Cu", "4a", 0, 0.0654, 0], ["Cu", "4a", 0.0196, 0.2287, 0.5406], ["Ga", "4a", 0.0599, 0.413, 0.0428], ["Te", "4a", 0.3948, 0.0883, 0.1423], ["Te", "4a", 0.4024, 0.2606, 0.6535], ["S", "4a", 0.4074, 0.4214, 0.1564]], "relaxed_in": "r²SCAN", "starting_structure": "a calculated one from the Open Quantum Materials Database"}, "values": {"band_gap_eV": 0.0, "band_gap_with_spin_orbit_eV": 0.0}, "ground_state": {"method": "r²SCAN", "program": "dft", "energy_above_hull_meV_per_atom": 33, "band_gap_eV": 0.0, "band_gap_with_spin_orbit_eV": 0.0, "magnetic_order": "none"}, "notes_on_the_results": {"notes": ["When HSE06 is made self-consistent with spin–orbit coupling, there is still no gap."]}, "run_times": {"this_property": ["HSE06 single point with band energies (12 atoms, 63 k-points, bands at 10 k-points): 61 s on 16 vCPUs (AMD EPYC).", "HSE06 single point (12 atoms, 63 k-points): 33 s on 16 vCPUs (AMD EPYC).", "r²SCAN+SOC single point with band energies (12 atoms, 96 k-points, with a search for the band edges over many further k-points): 45 s on 16 vCPUs (AMD EPYC).", "HSE06+SOC single point with band energies (12 atoms, 63 k-points, bands at 2 k-points): 5.3 min on 32 vCPUs (AMD EPYC).", "Together these used 3.4 vCPU-hours."]}}